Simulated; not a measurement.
{"formula": "Tl2Te3", "space_group": "C2/c", "property": "phonon spectrum", "method": {"name": "harmonic phonons by finite displacements in r²SCAN+rVV10", "program": "The DFT code for the forces and phonopy 4.13 for the interpolation, with our own scripts for the force constants and sums", "known_error": "In our tests of r²SCAN on insulators without moments, the highest optical frequency at Γ, without any longitudinal shift, was typically 1.3% from the measured one (91 crystals) and the entropy at 298 K 1.2% (62), with nine in ten within about 6 and 4%, but one soft polar mode was 30% too low."}, "notes": ["The force constants are from frozen waves at 6 distinct wavevectors, on a superlattice that is at least 13 Å across.", "The LO–TO splitting is from Born charges and ε∞ found by perturbation theory with r²SCAN.", "The sums over the modes are given whether or not the crystal survives to each temperature, and leave out anharmonicity and thermal expansion.", "An instability between the calculated wavevectors could be missed, as could a weak one to a uniform strain.", "The Debye temperature is that of a Debye spectrum with the same mean frequency, and can lie far from the usual one, which rests on the sound waves.", "Wavevectors q are in the reciprocal axes of the conventional cell.", "The vibrations are calculated without spin–orbit coupling, which can shift them with such heavy atoms.", "The remaining notes are on the crystal's structure and ground state.", "Without spin–orbit coupling, a narrow gap in r²SCAN+rVV10 of a compound of Sb, Te, Hg or Tl can be too wide as well as too narrow.", "With spin–orbit coupling a gap in r²SCAN+rVV10 is usually too narrow, so it needn't be nearer the real one than the gap without."], "caution": "Some of these results are doubtful; see the notes after them.", "structure": {"cell": {"a": 13.274, "b": 6.563, "c": 7.997, "beta": 106.7}, "sites": [["Tl", "8f", 0.107, 0.1559, 0.4493], ["Te", "4e", 0, 0.6389, 0.25], ["Te", "8f", 0.1822, 0.3557, 0.0786]], "relaxed_in": "r²SCAN+rVV10", "starting_structure": "a calculated one from the Materials Project"}, "values": {"has_imaginary_modes": false, "highest_frequency_cm-1": 153, "optical_frequencies_at_gamma_cm-1": [21, 25, 26, 28, 32, 32, 34, 35, 39, 40, 46, 53, 60, 62, 68, 74, 75, 80, 80, 83, 89, 99, 102, 107, 116, 146, 147], "frequencies_at_zone_boundary_cm-1": {"q = (1, 0, 0)": [11, 14, 16, 22, 27, 32, 32, 33, 36, 39, 40, 41, 47, 47, 49, 54, 63, 67, 72, 78, 81, 85, 86, 90, 99, 103, 108, 114, 152, 153], "q = (1, 0, 1/2)": [13, 13, 22, 22, 26, 26, 33, 33, 39, 39, 43, 43, 46, 46, 51, 51, 62, 62, 76, 76, 82, 82, 89, 89, 96, 96, 112, 112, 151, 151], "q = (0, 0, 1/2)": [15, 15, 22, 22, 27, 27, 34, 34, 35, 35, 40, 40, 45, 45, 53, 53, 65, 65, 72, 72, 83, 83, 92, 92, 105, 105, 112, 112, 147, 147], "q = (1/2, 1/2, 0)": [16, 18, 19, 26, 26, 32, 35, 36, 37, 40, 41, 44, 45, 47, 51, 62, 65, 69, 71, 75, 82, 85, 91, 91, 102, 102, 111, 112, 146, 152], "q = (1/2, 1/2, 1/2)": [19, 20, 24, 26, 29, 32, 32, 35, 36, 40, 40, 42, 45, 53, 54, 61, 65, 70, 73, 76, 81, 87, 87, 93, 98, 105, 105, 115, 146, 152]}, "dispersion_cm-1": {"(ζ, 0, 0)": {"ζ = 0": [0, 0, 0, 24, 25, 28, 32, 32, 34, 34, 36, 39, 40, 46, 53, 60, 62, 70, 74, 75, 80, 83, 89, 96, 102, 107, 112, 116, 146, 147], "ζ = 1/2*": [10, 13, 20, 21, 27, 28, 30, 32, 34, 35, 38, 42, 43, 47, 49, 56, 62, 68, 72, 76, 82, 83, 90, 91, 100, 109, 111, 112, 149, 150], "ζ = 1": [11, 14, 16, 22, 27, 32, 32, 33, 36, 39, 40, 41, 47, 47, 49, 54, 63, 67, 72, 78, 81, 85, 86, 90, 99, 103, 108, 114, 152, 153]}, "(0, ζ, 0)": {"ζ = 0": [0, 0, 0, 21, 25, 26, 28, 32, 32, 34, 35, 39, 40, 46, 53, 62, 68, 74, 75, 80, 80, 83, 89, 95, 99, 102, 108, 116, 146, 147], "ζ = 1/2*": [8, 17, 21, 22, 26, 31, 33, 36, 38, 40, 41, 45, 46, 46, 54, 58, 65, 72, 76, 79, 79, 86, 88, 90, 97, 106, 107, 115, 148, 150], "ζ = 1": [11, 14, 16, 22, 27, 32, 32, 33, 36, 39, 40, 41, 47, 47, 49, 54, 63, 67, 72, 78, 81, 85, 86, 90, 99, 103, 108, 114, 152, 153]}, "(0, 0, ζ)": {"ζ = 0": [0, 0, 0, 23, 25, 28, 32, 32, 32, 34, 39, 40, 46, 50, 53, 60, 62, 69, 74, 75, 80, 80, 83, 89, 102, 107, 116, 119, 146, 147], "ζ = 1/4*": [11, 11, 19, 23, 23, 29, 30, 32, 36, 36, 38, 39, 45, 48, 50, 60, 61, 68, 72, 73, 82, 83, 85, 94, 100, 108, 113, 117, 146, 147], "ζ = 1/2": [15, 15, 22, 22, 27, 27, 34, 34, 35, 35, 40, 40, 45, 45, 53, 53, 65, 65, 72, 72, 83, 83, 92, 92, 105, 105, 112, 112, 147, 147]}}, "density_of_states": {"bin_width_cm-1": 10, "percent_of_modes": [1, 8, 10, 16, 13, 6, 6, 8, 9, 7, 6, 5, 0, 0, 4, 3]}, "mean_frequency_cm-1": 64, "mean_frequency_by_element_cm-1": {"Tl": 37, "Te": 82}, "debye_temperature_of_the_mean_frequency_K": 122, "widest_gap_cm-1": 24, "branch_groups": [{"branches": 28, "range_cm-1": [0, 122], "kinetic_energy_percent": {"Te": 57, "Tl": 43}}, {"branches": 2, "range_cm-1": [146, 153], "kinetic_energy_percent": {"Te": 100}}], "zero_point_energy_meV_per_atom": 11.8, "vibrational_free_energy_meV_per_atom": {"50 K": 8, "100 K": -6, "200 K": -49, "298 K": -105, "600 K": -320, "1000 K": -666}, "vibrational_entropy_J_per_K_mol_atoms": {"50 K": 18.3, "100 K": 32.9, "200 K": 49.3, "298 K": 59.1, "600 K": 76.5, "1000 K": 89.2}, "isochoric_heat_capacity_J_per_K_mol_atoms": {"50 K": 18.6, "100 K": 22.9, "200 K": 24.4, "298 K": 24.7, "600 K": 24.9, "1000 K": 24.9}, "isochoric_specific_heat_at_298_K_J_per_g_K": 0.156, "mean_on_site_force_constant_N_per_m": {"Tl": 20, "Te": 59}, "rms_displacement_along_one_axis_at_298_K_Å": null, "rms_displacement_along_one_axis_at_0_K_Å": null, "rms_displacement_by_axis_at_298_K_Å": null}, "ground_state": {"method": "r²SCAN+rVV10", "program": "dft", "energy_above_hull_meV_per_atom": 0, "magnetic_order": "none"}, "notes_on_the_results": {"notes": ["No mode is imaginary at the wavevectors that were calculated. Between them the interpolation dips to 7i cm⁻¹ in a few modes, which is probably its own error. Calculated directly at q = (0, 1/4, 0), where it gave 7i, the lowest mode is 6 cm⁻¹.", "The optical frequencies at Γ are without the shift of the longitudinal modes, which takes none above the highest.", "The zone's boundary is listed only where a wave doubles the cell. The softest mode there has 73% of its kinetic energy on Tl and 27% on Te. Tl moves furthest.", "The displacements are unsettled and may be far off, and the sums at 50 to 200 K are less sure than the rest, since they rest on the longest waves, which the interpolation makes too soft.", "The dispersion's lines are in the reciprocal axes of the conventional cell, and run from Γ up to the wave that doubles the primitive cell. A point with * is interpolated, which is least sure for the lowest branches, and can make a real mode imaginary. At ζ = 0 the longitudinal modes have their shift for that direction. Here the interpolation may well make the lowest modes too soft.", "The remaining notes are on the crystal's structure and ground state.", "Only estimates put some other structures of this formula higher, so one may still be lower. They rest partly on a stored DFT result in the DFT code's r²SCAN, shifted by a fit to the scale of the DFT code's r²SCAN+rVV10, and partly on a structure that a learned potential relaxed, and DFT didn't."]}, "run_times": {"this_property": ["r²SCAN+rVV10 single point, 82 runs: from 17 s (10 atoms, 192 k-points) to 4.3 min (80 atoms, 24 k-points) on 16 vCPUs, summing to 85 min.", "r²SCAN DFPT permittivity and Born charges with their ground state (10 atoms, 72 k-points, 6×6×6 k-mesh for the density and further k-points of its own for the field's response): 2.2 min on 16 vCPUs (AMD EPYC).", "phonopy, phonon spectrum and thermal properties from given force constants (10 atoms): 4 s on 4 vCPUs (AMD EPYC).", "phonopy, phonon density of states from given force constants (10 atoms): 2 s on 4 vCPUs (AMD EPYC).", "phonopy, phonon dispersion from given force constants (10 atoms): 1 s on 4 vCPUs (AMD EPYC).", "Together these used 23 vCPU-hours."]}}